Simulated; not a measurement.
{"formula": "C5H10N3O4P", "space_group": "P-1", "property": "relaxed structure and formation energy", "method": {"name": "r²SCAN+rVV10", "program": "dft", "known_error": "On molecular and organic crystals with hydrogen in our tests, none with a Hubbard U, it put 14 formation energies 0.1 eV per atom below their measured enthalpies, and made volumes 5% too small, on average. Its competing phases and elements may have used any of our builds. Put on one zero, their energies agreed within 0.13 meV per atom in nine of ten, but about one magnetic run in fifty ended in another state."}, "notes": ["The hull is built from a list of measured and predicted phases of these elements, in the same method. Most of those were relaxed by a learned potential and then loosely by DFT, which in a few left the potential's cell as it was.", "The formation energy leaves out zero-point energy, which matters with so much hydrogen, and in our tests those of compounds rich in N–H bonds lay 0.06 to 0.19 eV per atom below their measured enthalpies.", "The cohesive energy is relative to free atoms, and not to free molecules.", "An organic compound can lie far above the hull and still keep, since its bonds change only over high barriers.", "The groups are judged by their atoms' distances, and leave out bonds to metals.", "A label such as C1 counts that element's sites, in the structure's order.", "The formation energy is relative to graphite, H₂ molecules, black P (measured enthalpies usually start from red P or else from white P, which lies higher), O₂ molecules and N₂ molecules.", "In a crystal of molecules, the gap in r²SCAN+rVV10 was typically 35 to 45% narrower than by G₀W₀ in our tests."], "values": {"formation_energy_eV_per_atom": -0.664, "energy_above_hull_meV_per_atom": 126, "cohesive_energy_eV_per_atom": 4.63, "band_gap_eV": 3.37, "gap_is_direct": false, "least_direct_gap_eV": 3.45, "density_g_per_cm3": 1.69, "volume_Å3_per_atom": 8.85, "magnetic_order": "none", "covalent_groups_of_non_metals_per_formula_unit": {"C5H8N3": 1, "H2PO4": 1}, "dimensions_of_bonding": 0, "is_polar": false, "nearest_neighbours_Å": {"H–O": 1.01, "H–N": 1.02, "C–H": 1.08, "C–N": 1.32, "P–O": 1.51}, "neighbours": {"C1": "1 N at 1.33 Å and 2 C at 1.41 and 1.49 Å", "C2": "3 N (1 at 1.32, 1 at 1.34 and 1 at 1.36 Å)", "C3": "1 H at 1.08 Å and 2 C at 1.37 and 1.41 Å (C–C–C 117°)", "C4": "3 H at 1.09 Å and 1 C at 1.49 Å", "C5": "1 H at 1.09 Å, 1 N at 1.34 Å and 1 C at 1.37 Å (N–C–C 120°)", "H1 and H5": "1 N at 1.02 Å, facing 1 O at 1.80 to 1.93 Å (N–H···O 168 to 172°)", "H2 and H9": "1 O at 1.01 to 1.02 Å, facing 1 O at 1.54 to 1.57 Å (O–H···O 171 to 177°)", "H3, H4, H6, H7 and H10": "1 C at 1.08 to 1.09 Å", "H8": "1 N at 1.06 Å, facing 1 O at 1.59 Å (N–H···O 179°)", "P": "4 O at 1.51 to 1.58 Å", "O1 and O4": "1 H at 1.01 to 1.02 Å and 1 P at 1.57 to 1.58 Å", "O2 and O3": "1 P at 1.51 to 1.52 Å", "N1": "2 C at 1.33 and 1.34 Å (118° apart)", "N2": "2 H at 1.02 Å (118° apart) and 1 C at 1.32 Å", "N3": "1 H at 1.06 Å and 2 C at 1.34 and 1.36 Å (C–N–C 121°)"}, "lowest_mixture_of_other_formulas": [{"formula": "(NH4)7(HPO4)2(PO4)", "space_group": "P2_1", "share_of_atoms": 0.754, "formation_energy_eV_per_atom": -1.047, "structure_is_from": "the Materials Project"}, {"formula": "C", "share_of_atoms": 0.217}, {"formula": "N2", "space_group": "P4_2/mnm", "share_of_atoms": 0.029, "formation_energy_eV_per_atom": -0.047, "structure_is_from": "the Materials Project"}], "energy_above_that_mixture_meV_per_atom": 126}, "measured": ["Measured at 295 K: a = 6.172 Å, b = 7.562 Å, c = 9.922 Å, α = 100.56°, β = 99.82° and γ = 102.28° (Thomas and Sunkari, Acta crystallographica. Section E, Structure reports online, 2013; COD 2311139). The relaxed volume is 6.3% smaller. In the measured cell, the relaxed fractional coordinates put every atom but H within 0.16 Å of its measured place, and every H within 0.29 Å. A measured place of H is often rough, above all where it was found with X-rays, which hardly see H and put it too near the atom that it is bonded to.", "Measured: volume 9.44 Å³/atom (295 K, diffraction)."], "structure": {"cell": {"a": 6.09, "b": 7.199, "c": 9.87, "alpha": 99.25, "beta": 99.41, "gamma": 103.06}, "sites": [["C", "2i", 0.0179, 0.4412, 0.1986], ["C", "2i", 0.1425, 0.7746, 0.0109], ["C", "2i", 0.1983, 0.5291, 0.7865], ["C", "2i", 0.2294, 0.5407, 0.3079], ["C", "2i", 0.3841, 0.6311, 0.8897], ["H", "2i", 0.0344, 0.0895, 0.8633], ["H", "2i", 0.0738, 0.1665, 0.4706], ["H", "2i", 0.1889, 0.6185, 0.4005], ["H", "2i", 0.218, 0.4326, 0.6959], ["H", "2i", 0.2652, 0.9764, 0.1949], ["H", "2i", 0.3192, 0.4333, 0.3377], ["H", "2i", 0.3488, 0.6435, 0.2664], ["H", "2i", 0.4989, 0.8303, 0.0806], ["H", "2i", 0.4375, 0.1226, 0.4382], ["H", "2i", 0.4389, 0.3738, 0.11], ["P", "2i", 0.2794, 0.9737, 0.6476], ["O", "2i", 0.0601, 0.7985, 0.5845], ["O", "2i", 0.2921, 0.1206, 0.5522], ["O", "2i", 0.2845, 0.0542, 0.7989], ["O", "2i", 0.4907, 0.8803, 0.6477], ["N", "2i", 0.0448, 0.3237, 0.0874], ["N", "2i", 0.1241, 0.8968, 0.1214], ["N", "2i", 0.3553, 0.7522, 1.0004]], "relaxed_in": "r²SCAN+rVV10", "before_relaxation": {"source": "a measured one from the Crystallography Open Database", "space_group": "P-1", "cell": {"a": 6.172, "b": 7.562, "c": 9.922, "alpha": 100.56, "beta": 99.82, "gamma": 102.28}, "sites": [["C", "2i", 0.0146, 0.4387, 0.203], ["C", "2i", 0.1379, 0.7712, 0.008], ["C", "2i", 0.2007, 0.5371, 0.7852], ["C", "2i", 0.2202, 0.5381, 0.3157], ["C", "2i", 0.3796, 0.6362, 0.8887], ["H", "2i", 0.0193, 0.0998, 0.8749], ["H", "2i", 0.0337, 0.1458, 0.4515], ["H", "2i", 0.175, 0.6021, 0.3948], ["H", "2i", 0.2196, 0.4553, 0.7083], ["H", "2i", 0.2306, 0.9492, 0.1824], ["H", "2i", 0.2989, 0.4498, 0.3442], ["H", "2i", 0.3189, 0.6262, 0.2805], ["H", "2i", 0.464, 0.819, 0.071], ["H", "2i", 0.4676, 0.1072, 0.4242], ["H", "2i", 0.475, 0.3761, 0.1162], ["P", "2i", 0.2842, 0.985, 0.6488], ["O", "2i", 0.0685, 0.819, 0.5915], ["O", "2i", 0.2911, 0.1156, 0.5504], ["O", "2i", 0.2949, 0.0709, 0.799], ["O", "2i", 0.4901, 0.893, 0.6498], ["N", "2i", 0.0464, 0.326, 0.0926], ["N", "2i", 0.1136, 0.8869, 0.1179], ["N", "2i", 0.348, 0.753, 0.9994]]}}, "notes_on_the_results": {"notes": ["DFT reaches this structure both by itself and after a learned potential has taken the relaxation's first steps. No distortion of lower symmetry was looked for, except any that an order of spins or orbitals brings, so the crystal may be unstable against one.", "Its volume ends 6% smaller than in the measured structure from which it began. The calculation leaves out thermal and zero-point expansion.", "The strongest bonds, judged by their lengths, form separate C₅H₈N₃ and H₂PO₄ groups, and the shortest contact between those is H–O at 1.54 Å. That joins two of one kind of part, and not parts of different kinds. Between atoms other than H it is O–O at 2.55 Å.", "Another structure of this formula, in space group P-1 too, made of separate C₅H₈N₃ and H₂PO₄ groups whose atoms are bonded differently, lies 17 meV per atom below the crystal. That structure has a formation energy of −0.681 eV per atom and 9.2 Å³ per atom, and is listed with 46 atoms in its primitive cell. On its own mesh of k-points, that structure's gap is 3.2 eV in r²SCAN+rVV10.", "The relaxed crystal is itself among the listed phases, and the Materials Project or the COD lists a sample in its space group.", "No moments survive from a start with parallel spins.", "The band gap is indirect, from the zone-boundary point k = (−0.5, 0.5, 0.5) to a point near k = (0.11, 0, −0.48). The least direct gap lies at a point near k = (−0.09, 0.38, 0.34). Here k is in the reciprocal axes of the conventional cell."]}, "run_times": {"relaxation_and_ground_state": ["The learned potential PET-MAD, first guess at the structure, which DFT may not use (46 atoms): 22 s on 4 vCPUs (AMD EPYC).", "r²SCAN+rVV10 single point, 2 runs (46 atoms, 24 k-points, spin-polarised): 10 to 11 s each on 16 vCPUs (AMD EPYC).", "r²SCAN+rVV10 relaxation, 5 runs (46 atoms): from 7 s (24 k-points, 2 steps) to 57 s (24 k-points, 13 steps) on 16 vCPUs, summing to 2.0 min.", "r²SCAN+rVV10 single point with band energies, 3 runs (46 atoms, 24 k-points): from 12 s (bands at 30 k-points) to 21 s (bands at 118 k-points) on 16 vCPUs (AMD EPYC), summing to 46 s.", "Together these used 51 vCPU-minutes."]}}